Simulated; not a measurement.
{"formula": "Fe4PdPt5", "space_group": "P4/mmm", "property": "relaxed structure and formation energy", "method": {"name": "r²SCAN", "program": "our DFT code", "known_error": "On magnetic metals in our tests, it missed measured formation enthalpies by 0.08 eV per atom and volumes by 2% on average. Its competing phases and elements may have used any of our builds. Put on one zero, their energies agreed within 0.13 meV per atom in nine of ten, but about one magnetic run in fifty ended in another state."}, "notes": ["A learned potential took the relaxation's first steps, and DFT finished it. No distortion of lower symmetry was looked for, except any that an order of spins or orbitals brings, so the crystal may be unstable against one.", "The values with spin–orbit coupling rest on a further run, with no atom moved and the spins started along c. All the others leave it out. In our tests on six compounds, our DFT code and VASP differed by 0.01 eV per atom on average in the coupling's effect on the formation energy.", "The hull is built from a list of measured and predicted phases of these elements, in the same method. Most of those were relaxed by a learned potential and then loosely by DFT, which in a few left the potential's cell as it was.", "In our tests the cohesive energies of 22 transition metals missed by 0.4 eV per atom on average, and a compound carries its elements' errors in proportion.", "The states at the Fermi level are averaged over about 0.1 eV.", "A label such as Fe1 counts that element's sites, in the structure's order.", "The formation energy is relative to ferromagnetic bcc Fe, fcc Pd (ferromagnetic in r²SCAN, unlike the real metal; the moments lower that metal by about 10 meV per Pd atom) and fcc Pt.", "Our list of phases has no other structure of this formula, so none was compared.", "r²SCAN puts the magnetic metals Cr, Fe and Co too low in energy beside many of their compounds, so one that has been made can seem unstable, most of all where that element is among its competing phases. In our tests, the formation energies of CoSb, Co₂P, Zr₂Co, HfCo₂, FeGe, FeSi and Cr₃Si lay about 0.1 to 0.2 eV per atom above measured ones, but those of Pt's alloys with Cr or Fe (CrPt₃, FePt, FePt₃ and Fe₃Pt) lay about as far below.", "r²SCAN can give a metal moments that are too large, or that the real one lacks, and can choose the wrong order."], "caution": "Some of these results are doubtful; see the notes after them.", "structure": {"cell": {"a": 2.736, "c": 18.906}, "sites": [["Fe", "2g", 0, 0, 0.2045], ["Fe", "2g", 0, 0, 0.4017], ["Pd", "1a", 0, 0, 0], ["Pt", "1d", 0.5, 0.5, 0.5], ["Pt", "2h", 0.5, 0.5, 0.1092], ["Pt", "2h", 0.5, 0.5, 0.3035]], "relaxed_in": "r²SCAN", "before_relaxation": {"source": "a calculated one from the Alexandria database", "space_group": "P4/mmm", "cell": {"a": 2.753, "c": 18.886}, "sites": [["Fe", "2g", 0, 0, 0.2054], ["Fe", "2g", 0, 0, 0.402], ["Pd", "1a", 0, 0, 0], ["Pt", "1d", 0.5, 0.5, 0.5], ["Pt", "2h", 0.5, 0.5, 0.1106], ["Pt", "2h", 0.5, 0.5, 0.3037]]}}, "values": {"formation_energy_eV_per_atom": -0.307, "energy_above_hull_meV_per_atom": 3, "cohesive_energy_eV_per_atom": 5.42, "band_gap_eV": 0.0, "states_at_fermi_level_per_eV_per_atom": 0.63, "unenhanced_sommerfeld_coefficient_mJ_per_K2_per_mol_of_atoms": 1.49, "density_g_per_cm3": 15.31, "volume_Å3_per_atom": 14.15, "magnetic_order": "antiferromagnetic", "kind_of_order_is_decided_in_this_method": false, "net_moment_μB_per_formula_unit": 0.0, "formation_energy_with_spin_orbit_eV_per_atom": -0.292, "band_gap_with_spin_orbit_eV": 0.0, "states_at_fermi_level_with_spin_orbit_per_eV_per_atom": 0.65, "dimensions_of_bonding": 3, "is_polar": false, "nearest_neighbours_Å": {"Fe–Pt": 2.64, "Pd–Pd": 2.74}, "neighbours": {"Fe1": "8 Pt (4 at 2.64 and 4 at 2.69 Å) and 4 Fe at 2.74 Å [cuboctahedron]", "Fe2": "8 Pt at 2.68 Å and 4 Fe at 2.74 Å [cuboctahedron]", "Pd": "4 Pd at 2.74 Å and 8 Pt at 2.83 Å [cuboctahedron]", "Pt1": "8 Fe at 2.68 Å and 4 Pt at 2.74 Å [cuboctahedron]", "Pt2": "4 Fe at 2.64 Å, 4 Pt at 2.74 Å and 4 Pd at 2.83 Å [cuboctahedron]", "Pt3": "8 Fe (4 at 2.68 and 4 at 2.69 Å) and 4 Pt at 2.74 Å [cuboctahedron]"}, "shortest_distances_of_other_pairs_Å": {"Fe–Pd": 3.87}, "lowest_mixture_of_other_formulas": [{"formula": "FePt", "space_group": "P4/mmm", "share_of_atoms": 0.6, "formation_energy_eV_per_atom": -0.341, "structure_is_from": "the Materials Project"}, {"formula": "FePdPt2", "space_group": "P4/mmm", "share_of_atoms": 0.4, "formation_energy_eV_per_atom": -0.261, "structure_is_by_analogy": true}], "energy_above_that_mixture_meV_per_atom": 3}, "notes_on_the_results": {"notes": ["The relaxed crystal is itself among the listed phases, one from Alexandria.", "The magnetic order is undecided, since the lowest states are too close to rank with confidence."]}, "run_times": {"relaxation_and_ground_state": ["The learned potential PET-OMat, first guess at the structure, which DFT may not use (10 atoms): 9 s on 4 vCPUs (Intel Xeon).", "Our DFT code, r²SCAN single point, 11 runs (10 atoms): from 11 s (72 k-points, spin-polarised) to 35 s (392 k-points, spin-polarised, light settings) on 4 vCPUs (AMD EPYC), summing to 4.5 min.", "Our DFT code, r²SCAN single point, 22 runs (spin-polarised): from 13 s (10 atoms, 676 k-points) to 85 s (40 atoms, 128 k-points, light settings) on 16 vCPUs (AMD EPYC), summing to 8.7 min.", "Our DFT code, r²SCAN relaxation, 4 runs (spin-polarised): from 13 s (10 atoms, 256 k-points, 5 steps) to 47 s (20 atoms, 338 k-points, 4 steps) on 16 vCPUs (AMD EPYC), summing to 1.8 min.", "Our DFT code, r²SCAN single point, 2 runs (20 atoms, spin-polarised, light settings): 38 s (200 k-points) and 39 s (196 k-points) on 16 vCPUs (AMD EPYC).", "Our DFT code, r²SCAN relaxation (20 atoms, 128 k-points, spin-polarised, 8 steps): 2.6 min on 16 vCPUs (AMD EPYC).", "Our DFT code, r²SCAN single point with band energies (20 atoms, 338 k-points, bands at 124 k-points, spin-polarised): 51 s on 16 vCPUs (AMD EPYC).", "Our DFT code, r²SCAN single point with density of states (20 atoms, 121 k-points, 968-point k-mesh for the density of states, spin-polarised): 41 s on 16 vCPUs (AMD EPYC).", "Our DFT code, r²SCAN+SOC single point with density of states (20 atoms, 121 k-points, 968-point k-mesh for the density of states): 2.1 min on 16 vCPUs (AMD EPYC).", "Together these used 5.1 vCPU-hours."]}}